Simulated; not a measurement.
{"formula": "Ag3TaBr2Cl6", "space_group": "C2/m", "property": "orbital make-up of the electronic states", "method": {"name": "r²SCAN+rVV10, with Löwdin's projections of the states", "program": "our DFT code", "known_error": "In our tests on 61 crystals, our DFT code and VASP agreed within 0.05 eV on a centre and 1 point on a share nine times in ten, but another choice of orbitals often changes a share by 10 to 60% of itself, and typically moves a centre by 0.1 eV, or by 0.3 for an early metal's d and 0.7 for a metal's p."}, "notes": ["Our DFT code projects the states on free atoms' orbitals, made orthogonal by Löwdin's method, and our own script averages over energy, so counts and shares are approximate.", "A shell's centre is the mean energy of the middle 80% of its filled states, over all its element's atoms, and its marks are the means around their 10% and 90% points. Its count includes its share of the bonds, so a formally empty shell has one too.", "Energies are from the valence-band top, and states are counted down to −12 eV, or −17 for Ta 5d, Br 4p and Cl 3p. A shell may have gaps between its marks, so its centre is a mean and needn't be a level. Weight in a distant band can pull a mark far out, and the centre too.", "The shares of the highest filled and the lowest empty state are means over any states that are degenerate with them. Those within 0.3 eV can differ, since a flatter band nearby can outweigh that state.", "The rest of the states lies in shells that aren't named, such as most elements' outer s, or in no orbital, as between the atoms. Most metals' empty p shells aren't projected on, so their neighbours' counts and shares take in part of that weight.", "These states are calculated without spin–orbit coupling, which would split Br 4p and Ta 5d.", "The remaining notes are on the crystal's structure and ground state.", "r²SCAN+rVV10 puts Cu's and Ag's filled d levels too high, so such a compound's gap is typically 1 to 2 eV too narrow, and can close."], "values": {"filled_shells": {"Ag 4d": {"electrons_per_atom": 9.9, "centre_eV": -2.29, "lower_mark_eV": -3.7, "upper_mark_eV": -0.9}, "Ta 5d": {"electrons_per_atom": 3.3, "centre_eV": null, "lower_mark_eV": null, "upper_mark_eV": -1.9}, "Br 4p": {"electrons_per_atom": 5.5, "centre_eV": -2.21, "lower_mark_eV": -4.3, "upper_mark_eV": -0.5}, "Cl 3p": {"electrons_per_atom": 5.4, "centre_eV": -3.53, "lower_mark_eV": -5.2, "upper_mark_eV": -1.6}}, "shares_within_0.3_eV_of_the_valence_band_top_percent": {"Ag 4d": 42, "Br 4p": 32, "Cl 3p": 16, "Ta 5d": 3, "the rest": 7}, "shares_within_0.3_eV_of_the_conduction_band_bottom_percent": {"Ta 5d": 66, "Cl 3p": 22, "Br 4p": 3, "Ag 4d": 2, "the rest": 7}, "shares_of_the_highest_filled_state_percent": {"Ag 4d": 42, "Br 4p": 32, "Cl 3p": 20, "the rest": 5}, "shares_of_the_lowest_empty_state_percent": {"Ta 5d": 65, "Cl 3p": 15, "Br 4p": 3, "Ag 4d": 2, "the rest": 14}}, "structure": {"cell": {"a": 14.534, "b": 7.274, "c": 5.807, "beta": 96.16}, "sites": [["Ag", "2a", 0, 0, 0], ["Ag", "4f", 0.25, 0.25, 0.5], ["Ta", "2d", 0, 0.5, 0.5], ["Br", "4i", 0.1783, 0, 0.2141], ["Cl", "4i", 0.3816, 0, 0.7463], ["Cl", "8j", 0.0791, 0.2683, 0.7289]], "relaxed_in": "r²SCAN+rVV10", "starting_structure": "a calculated one from the Alexandria database"}, "ground_state": {"method": "r²SCAN+rVV10", "program": "our DFT code", "energy_above_hull_meV_per_atom": 36, "magnetic_order": "none"}, "notes_on_the_results": {"notes": ["Part of Ta 5d lies far down, among the s bands, which pull its lower mark down to −13.3 eV, and can pull its centre too, which comes out at −5.28 eV, so neither is given as a value."]}, "run_times": {"this_property": ["Our DFT code, r²SCAN+rVV10 single point with density of states (12 atoms, 80 k-points, 810-point k-mesh for the density of states): 48 s on 16 vCPUs (Intel Xeon)."]}}